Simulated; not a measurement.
{"series": "Knocking Zr, kicked with any ligands of its own, off bare monoclinic ZrO₂(-111), along the normal, after a modification (O replaced by 2 F)", "what_changes": "the coverage, and with it the site", "about": "These values are gathered from the members' own records, and the series may have further members that aren't given here. A pair of members is compared in the methods that have both. The methods disagree on it if two put it in opposite orders, each by more than any stated margin, and it's otherwise too close to tell if one is within that margin. Signs are counted likewise. A percentage is null where the mean size is within the margin. Agreement between methods doesn't show that they're right.", "quantities": [{"quantity": "the least kick that takes it off, in eV", "methods_and_checks": ["Molecular dynamics in r²SCAN in VASP, on few k-points, with each threshold found to within 3%. Where surfaces are compared, each has one site, chosen for its few bonds to the host, and beside a foreign atom if any is. It needn't be the easiest site. A group's atoms all get the same velocity, and the threshold for a recoil of just one of them could be quite different. A sample was searched again in other functionals. Three thresholds in r²SCAN were checked against electron-beam damage. A threshold's largest part is the energy to free an atom, which was checked by 24 elements' cohesive energies, without zero-point or spin–orbit terms. In r²SCAN those are a mean of 0.36 eV (6%) off, and the differences between elements 0.51 eV (25%), of which 94% have the right sign. The three thresholds meet the marks that were set beforehand, and those differences miss theirs, of 20%. Neither check has a surface of this sort, so it's unchecked."], "members": [{"member": "none: Zr from atom 96, with 6 bonds to O", "note": "ZrO₂ leaves. Its own record lists doubts.", "r²SCAN": 17.7}, {"member": "1 in the cell, or 0.8 per nm²: Zr from atom 98, with 7 bonds to F and O", "note": "ZrF₂O leaves. Its own record lists doubts.", "r²SCAN": 31.5}, {"member": "4 in the cell, or 3.0 per nm²: Zr from atom 96, with 7 bonds to F and O", "note": "ZrF₂O leaves. After a weaker kick it comes back while moving fast sideways, and might then bounce off. Its own record lists doubts.", "r²SCAN": 19.6}, {"member": "7 in the cell, or 5.3 per nm²: ZrF from atom 97, with 7 bonds to F and O", "note": "ZrF₃O leaves. After a weaker kick it comes back while moving fast sideways, and might then bounce off. Its own record lists doubts.", "r²SCAN": 19.8}, {"member": "14 in the cell, or 10.5 per nm²: ZrF from atom 79, with 6 bonds to F", "note": "ZrF₄ leaves. Its own record lists doubts.", "r²SCAN": 8.07}]}, {"quantity": "the frozen removal energy, in eV", "methods_and_checks": ["In VASP, on few k-points. The energy to take the kicked atoms far away with every atom frozen, theirs and the slab's, as single points on the r²SCAN structure. The slab and the free atoms are each neutral, and each the lowest that a few starting spins led to. The other methods start from r²SCAN's electronic states, and only rVV10 has long-range dispersion. Nothing relaxes, so it's more than a desorption energy. It can't be measured."], "members": [{"member": "none: Zr from atom 96, with 6 bonds to O", "note": "Its own record lists doubts.", "r²SCAN": 23.54, "r²SCAN+rVV10": 23.86, "PBEsol": 24.06, "RPBE": 21.76, "HSE06": 23.94}, {"member": "1 in the cell, or 0.8 per nm²: Zr from atom 98, with 7 bonds to F and O", "note": "Its own record lists doubts.", "r²SCAN": 24.5, "r²SCAN+rVV10": 24.83, "PBEsol": 24.91, "RPBE": 22.57, "HSE06": 24.87}, {"member": "4 in the cell, or 3.0 per nm²: Zr from atom 96, with 7 bonds to F and O", "note": "Its own record lists doubts.", "r²SCAN": 25.02, "r²SCAN+rVV10": 25.35, "PBEsol": 25.31, "RPBE": 22.92, "HSE06": 25.46}, {"member": "7 in the cell, or 5.3 per nm²: ZrF from atom 97, with 7 bonds to F and O", "note": "Its own record lists doubts.", "r²SCAN": 20.46, "r²SCAN+rVV10": 20.81, "PBEsol": 20.12, "RPBE": 18.12, "HSE06": 20.59}, {"member": "14 in the cell, or 10.5 per nm²: ZrF from atom 79, with 6 bonds to F", "note": "Its own record lists doubts.", "r²SCAN": 22.62, "r²SCAN+rVV10": 22.9, "PBEsol": 21.91, "RPBE": 20.04, "HSE06": 23.3}], "agreement": {"margin": 0.1, "all methods": {"on_each_member's_sign": {"agree": 5, "disagree": 0}, "on_each_pair's_order": {"agree": 10, "disagree": 0}}, "r²SCAN+rVV10 against r²SCAN": {"on_each_member's_sign": {"agree": 5, "disagree": 0}, "on_each_pair's_order": {"agree": 10, "disagree": 0}, "mean_difference": 0.322, "mean_absolute_difference_as_percent_of_the_mean_size": 1.4, "mean_absolute_difference_in_changes_between_members_as_percent_of_their_mean_size": 1.4}, "PBEsol against r²SCAN": {"on_each_member's_sign": {"agree": 5, "disagree": 0}, "on_each_pair's_order": {"agree": 10, "disagree": 0}, "mean_difference": 0.034, "mean_absolute_difference_as_percent_of_the_mean_size": 2.0, "mean_absolute_difference_in_changes_between_members_as_percent_of_their_mean_size": 29.2}, "RPBE against r²SCAN": {"on_each_member's_sign": {"agree": 5, "disagree": 0}, "on_each_pair's_order": {"agree": 10, "disagree": 0}, "mean_difference": -2.15, "mean_absolute_difference_as_percent_of_the_mean_size": 9.2, "mean_absolute_difference_in_changes_between_members_as_percent_of_their_mean_size": 18.3}, "HSE06 against r²SCAN": {"on_each_member's_sign": {"agree": 5, "disagree": 0}, "on_each_pair's_order": {"agree": 10, "disagree": 0}, "mean_difference": 0.404, "mean_absolute_difference_as_percent_of_the_mean_size": 1.7, "mean_absolute_difference_in_changes_between_members_as_percent_of_their_mean_size": 10.6}}}]}